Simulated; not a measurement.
{"material": "amorphous Sm₂O₃ on 4H-SiC", "family": "amorphous insulators on GaN and silicon carbide", "design": {"channel": "4H-SiC", "host": "Sm", "guest": null, "share": 0.4, "nitrogen": 0}, "what": "one cell of amorphous Sm₂O₃", "formula": "Sm38O57", "method": "Quenched from the melt with the learned potential PET-MAD, which also gave the vibrations, and relaxed with its cell in r²SCAN (our DFT code). The gap with vibrations is from one snapshot, so its difference from the gap at rest is noisy. A gap is at Γ. It passes over one filled level for every 20 anions, and up to as many empty ones that are spread over fewer than ten atoms. The optical permittivity is from r²SCAN in VASP.", "check_against_measurements": {"summary": "Barriers for holes were compared with 18 photoemission values from three groups, mostly of simple oxides on GaN. A change of insulator within one group's values was 0.63 eV off, against 1.03 eV for predicting no change, but among the metal oxides alone it was hardly better than predicting no change. Barriers for electrons failed the same check (1.6 eV off, no better than no change), and oxynitrides, the interface's own dipole and the other properties are unchecked.", "properties": {"barrier for holes": {"bar": "missed, with an error in a change of 0.63 eV, where 0.5 was allowed and predicting no change gives 1.03", "least_change_taken_as_resolved": "0.65 eV"}}, "failed": {"barrier for electrons": "an error in a change of 1.63 eV, against a bar of 0.50 and 1.60 for predicting no change"}}, "known_limit": "Against 12 measured cases on GaN and SiC, ten of this method's conduction edges were within about 0.8 eV, as often high as low. MgO's was about 3 eV too low, and that of an oxide of Al and Ti 1.5 eV too high. So a change in the barrier for electrons between insulators was no better than predicting none. Where our DFT code holds a lanthanide's 4f shell in the core, it uses pslibrary's PAW files with an added f projector. That projector was set by agreement with VASP, so a repeat in VASP isn't wholly independent.", "caveats": ["The learned potential treated Sm as Y. DFT has Sm with its 4f shell in the core, so the edges leave out any 4f levels.", "By our own rule, a cell is partly crystallised if its cations' strongest Bragg peak is over half a perfect crystal's. Glassy ones have 0.15 to 0.4 of it, and some lie between.", "The hybrid's gaps of these glasses can miss those of real films by about 2 eV either way. Silica's is 9.9 eV against a measured 8.9 (Afanas'ev and Stesmans, 2000), and MgO's barriers on GaN are 2.3 eV for holes and 0.1 for electrons, against a measured 1.2 and 2.8 (Supardan and colleagues, 2019)."], "quench_ps": 14.1, "partly_crystallised": true, "density_g_cm3": 6.974, "optical_permittivity_zz": 3.921, "gap_ev": {"r2scan": 2.689, "hse06": 3.549, "dielectric_dependent_pbe0": 4.311, "dielectric_dependent_pbe0_with_vibrations": 4.33}, "cations": {"Sm": {"anions_around": 5.921, "median_bond_angstrom": 2.347}}, "largest_force_left_ev_angstrom": 0.043, "structure_from_learned_potential": {"lattice_angstrom": [[11.354, 0.0, 0.0], [0.0, 11.354, 0.0], [0.0, 0.0, 11.354]], "sites_fractional": [["O", 0.8847, 0.2618, 0.8125], ["Sm", 0.3781, 0.4713, 0.1264], ["O", 0.6212, 0.7497, 0.2581], ["O", 0.5981, 0.0824, 0.8377], ["Sm", 0.9788, 0.4079, 0.7136], ["O", 0.8617, 0.5525, 0.6334], ["O", 0.2513, 0.6797, 0.7918], ["O", 0.9016, 0.6676, 0.3408], ["O", 0.3404, 0.8452, 0.093], ["O", 0.0061, 0.7411, 0.859], ["O", 0.7819, 0.7283, 0.9897], ["O", 0.9039, 0.5051, 0.8703], ["O", 0.9135, 0.8358, 0.5274], ["Sm", 0.7651, 0.8072, 0.3644], ["Sm", 0.5176, 0.9116, 0.1901], ["Sm", 0.7887, 0.0819, 0.2054], ["O", 0.7622, 0.4381, 0.4152], ["Sm", 0.6441, 0.3892, 0.269], ["O", 0.3742, 0.1263, 0.9265], ["O", 0.1763, 0.9915, 0.4704], ["Sm", 0.8862, 0.2858, 0.423], ["Sm", 0.2707, 0.2835, 0.858], ["Sm", 0.062, 0.9887, 0.3023], ["Sm", 0.1898, 0.4475, 0.3811], ["O", 0.3073, 0.1703, 0.6885], ["Sm", 0.7043, 0.2116, 0.7526], ["O", 0.2873, 0.5942, 0.2991], ["O", 0.527, 0.5374, 0.2339], ["O", 0.7189, 0.2142, 0.3357], ["O", 0.2518, 0.289, 0.466], ["Sm", 0.5225, 0.1883, 0.0251], ["Sm", 0.9293, 0.5346, 0.2086], ["O", 0.5177, 0.9658, 0.5934], ["Sm", 0.2581, 0.0201, 0.0528], ["O", 0.7426, 0.8332, 0.7403], ["O", 0.2423, 0.3552, 0.2145], ["Sm", 0.348, 0.202, 0.2836], ["Sm", 0.8718, 0.9536, 0.6685], ["O", 0.3893, 0.8356, 0.3261], ["O", 0.494, 0.2999, 0.1911], ["O", 0.882, 0.9111, 0.2268], ["O", 0.7586, 0.4736, 0.1349], ["Sm", 0.6263, 0.0967, 0.4721], ["Sm", 0.0931, 0.5658, 0.9442], ["O", 0.8942, 0.1964, 0.0673], ["O", 0.1856, 0.1109, 0.2231], ["Sm", 0.837, 0.3661, 0.9845], ["Sm", 0.3625, 0.9303, 0.4793], ["Sm", 0.47, 0.6592, 0.3762], ["O", 0.4153, 0.0748, 0.1561], ["O", 0.6431, 0.6923, 0.4928], ["Sm", 0.0703, 0.2604, 0.1605], ["O", 0.4572, 0.4929, 0.5026], ["Sm", 0.3899, 0.7466, 0.9394], ["Sm", 0.5706, 0.7831, 0.6528], ["O", 0.0035, 0.2747, 0.5747], ["Sm", 0.9426, 0.8267, 0.0499], ["O", 0.2608, 0.6108, 0.0398], ["Sm", 0.8137, 0.6607, 0.8089], ["Sm", 0.6639, 0.5092, 0.5635], ["O", 0.1399, 0.1797, 0.9808], ["O", 0.0496, 0.0227, 0.7225], ["Sm", 0.6724, 0.9142, 0.9215], ["O", 0.0121, 0.4237, 0.0673], ["Sm", 0.9668, 0.6525, 0.512], ["Sm", 0.1487, 0.1487, 0.5792], ["Sm", 0.6382, 0.6472, 0.0993], ["Sm", 0.1417, 0.8371, 0.7687], ["Sm", 0.5258, 0.4551, 0.8491], ["O", 0.377, 0.4176, 0.7283], ["O", 0.4421, 0.1401, 0.4434], ["O", 0.0113, 0.4002, 0.3211], ["O", 0.9594, 0.148, 0.3066], ["Sm", 0.9799, 0.119, 0.8993], ["O", 0.3859, 0.7458, 0.5643], ["O", 0.6639, 0.9737, 0.3383], ["Sm", 0.4224, 0.0213, 0.7772], ["O", 0.5601, 0.8109, 0.0349], ["O", 0.1081, 0.9012, 0.1328], ["O", 0.7742, 0.1011, 0.6015], ["O", 0.6276, 0.5938, 0.7419], ["Sm", 0.3038, 0.5806, 0.6403], ["O", 0.6537, 0.3232, 0.9136], ["O", 0.4984, 0.5813, 0.9851], ["O", 0.2662, 0.9207, 0.869], ["O", 0.1357, 0.5605, 0.5438], ["Sm", 0.2163, 0.733, 0.18], ["O", 0.403, 0.3572, 0.9693], ["O", 0.8728, 0.9652, 0.9173], ["Sm", 0.4162, 0.3052, 0.5726], ["O", 0.1357, 0.4202, 0.8133], ["O", 0.6084, 0.316, 0.6261], ["O", 0.5003, 0.8491, 0.8158], ["O", 0.649, 0.0401, 0.0806], ["O", 0.034, 0.6659, 0.1129]]}, "structure_after_r2scan": {"lattice_angstrom": [[11.687, -0.273, 0.115], [-0.273, 11.688, 0.39], [0.115, 0.39, 11.569]], "sites_fractional": [["O", 0.8895, 0.2741, 0.8093], ["Sm", 0.3751, 0.4612, 0.1101], ["O", 0.6182, 0.7375, 0.2521], ["O", 0.5999, 0.082, 0.8236], ["Sm", 0.9912, 0.425, 0.6995], ["O", 0.8775, 0.5825, 0.6274], ["O", 0.2276, 0.6918, 0.801], ["O", 0.9051, 0.6666, 0.3493], ["O", 0.3363, 0.8423, 0.0962], ["O", 0.0023, 0.7573, 0.8692], ["O", 0.7784, 0.7326, 0.985], ["O", 0.9116, 0.5132, 0.8615], ["O", 0.9204, 0.8677, 0.4943], ["Sm", 0.7602, 0.8023, 0.3562], ["Sm", 0.5121, 0.9033, 0.1871], ["Sm", 0.7877, 0.0799, 0.1926], ["O", 0.7803, 0.4279, 0.4119], ["Sm", 0.6162, 0.3758, 0.2994], ["O", 0.3758, 0.124, 0.9269], ["O", 0.172, 0.9609, 0.5102], ["Sm", 0.8804, 0.2653, 0.4291], ["Sm", 0.2715, 0.2797, 0.8537], ["Sm", 0.0476, 0.9729, 0.319], ["Sm", 0.1746, 0.4279, 0.3955], ["O", 0.3102, 0.1746, 0.6899], ["Sm", 0.7114, 0.2237, 0.7519], ["O", 0.2732, 0.5882, 0.3304], ["O", 0.5094, 0.531, 0.2228], ["O", 0.7244, 0.2081, 0.3184], ["O", 0.2703, 0.2787, 0.4654], ["Sm", 0.522, 0.1894, 0.0261], ["Sm", 0.9134, 0.5201, 0.2263], ["O", 0.4913, 0.9648, 0.5744], ["Sm", 0.2538, 0.0175, 0.0671], ["O", 0.7498, 0.8512, 0.7268], ["O", 0.2397, 0.3495, 0.222], ["Sm", 0.3485, 0.2021, 0.2887], ["Sm", 0.8741, 0.9749, 0.6373], ["O", 0.3838, 0.8182, 0.3302], ["O", 0.4862, 0.3006, 0.1772], ["O", 0.8776, 0.9118, 0.222], ["O", 0.7487, 0.4699, 0.1395], ["Sm", 0.6224, 0.0859, 0.4586], ["Sm", 0.0864, 0.575, 0.9508], ["O", 0.8976, 0.2013, 0.0639], ["O", 0.1814, 0.1028, 0.2382], ["Sm", 0.8355, 0.3726, 0.9884], ["Sm", 0.3435, 0.8756, 0.4944], ["Sm", 0.4724, 0.6404, 0.373], ["O", 0.4117, 0.0695, 0.1679], ["O", 0.6422, 0.6972, 0.4913], ["Sm", 0.0679, 0.2564, 0.1663], ["O", 0.5254, 0.4667, 0.4597], ["Sm", 0.3828, 0.7483, 0.9417], ["Sm", 0.5738, 0.7752, 0.6555], ["O", 0.0265, 0.2828, 0.5681], ["Sm", 0.9407, 0.8247, 0.0586], ["O", 0.2563, 0.6093, 0.0493], ["Sm", 0.8232, 0.6745, 0.8079], ["Sm", 0.6929, 0.5199, 0.5559], ["O", 0.1409, 0.1783, 0.9854], ["O", 0.0373, 0.0344, 0.7249], ["Sm", 0.6738, 0.9173, 0.9188], ["O", 0.0047, 0.4266, 0.0735], ["Sm", 0.9896, 0.6833, 0.5068], ["Sm", 0.158, 0.1456, 0.5799], ["Sm", 0.6306, 0.6378, 0.0922], ["Sm", 0.1351, 0.8581, 0.7684], ["Sm", 0.5367, 0.4547, 0.8344], ["O", 0.3819, 0.4254, 0.7182], ["O", 0.5004, 0.2184, 0.4207], ["O", 0.0093, 0.3797, 0.316], ["O", 0.9555, 0.1337, 0.3129], ["Sm", 0.9775, 0.128, 0.9002], ["O", 0.3929, 0.7071, 0.5764], ["O", 0.6576, 0.9639, 0.3303], ["Sm", 0.4215, 0.0247, 0.7747], ["O", 0.5529, 0.8063, 0.032], ["O", 0.1073, 0.889, 0.1569], ["O", 0.7749, 0.128, 0.5782], ["O", 0.645, 0.6066, 0.7373], ["Sm", 0.2686, 0.5692, 0.6754], ["O", 0.6561, 0.3204, 0.9132], ["O", 0.4928, 0.5814, 0.9673], ["O", 0.2631, 0.9244, 0.8731], ["O", 0.1178, 0.5443, 0.5573], ["Sm", 0.2109, 0.7207, 0.1921], ["O", 0.4042, 0.353, 0.9571], ["O", 0.8681, 0.9743, 0.9424], ["Sm", 0.4369, 0.3188, 0.5679], ["O", 0.1471, 0.4379, 0.8047], ["O", 0.6129, 0.3545, 0.6626], ["O", 0.4987, 0.8516, 0.8083], ["O", 0.6413, 0.0368, 0.0732], ["O", 0.0273, 0.6589, 0.1192]]}, "run_times": ["r²SCAN and HSE06 on the channel's crystal in our DFT code (8 atoms): 8 s on 16 vCPUs (Intel Xeon).", "melt, quench and vibrations of the glass with PET-MAD, 6 runs (95 atoms): 1,280 to 1,773 s each on 4 vCPUs (AMD EPYC).", "r²SCAN relaxation of the glass in our DFT code, 6 runs (95 atoms): 160 to 521 s each on 16 vCPUs (AMD EPYC, Intel Xeon).", "levels of the glass in our DFT code, once with HSE06 and twice with dielectric-dependent PBE0, 6 runs (95 atoms): 225 to 435 s each on 16 vCPUs (AMD EPYC, Intel Xeon).", "melt and quench of the insulator on the channel with PET-MAD, 10 runs (270 atoms): 891 to 1,647 s each on 16 vCPUs (AMD EPYC, Intel Xeon).", "r²SCAN relaxation of the stack in our DFT code, 10 runs (366 atoms): 288 to 755 s each on 16 vCPUs (AMD EPYC, Intel Xeon)."]}